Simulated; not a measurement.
{"formula": "Tb7FeI12", "space_group": "R-3", "property": "vacancy", "of": {"defect": "I vacancy", "site": ["I", "18f", 0.0168, 0.5872, 0.1616], "charge": 0}, "method": {"name": "r²SCAN+rVV10 supercell, relaxed in a fixed cell", "program": "our DFT code", "known_error": "In 25 pure metals the vacancy's energy was 0.3 eV from the measured one on average and up to 1.1 eV off, and five vacancies other than O's in compounds with a gap were 0.2 to 1.1 eV too low; no alloy or metallic compound was checked, and of magnetic compounds only two oxides, whose O vacancies were 0.3 and 0.9 eV too high."}, "notes": ["It is in a ferrimagnetic supercell of 80 atoms that repeats every 11.4 Å.", "The 4f electrons of Tb are held in the core, so a vacancy's electrons or holes can't change their number here. If they do in the real crystal, the vacancy takes less energy.", "In the compound the chemical potential of I is at most its element's, and wherever it is lower, the vacancy costs less by as much.", "Only the neutral defect was calculated, though in a crystal with a gap a charged one may cost less.", "An element's sites are numbered in the order in which the structure lists them.", "The values leave out spin–orbit coupling.", "The remaining notes are on the crystal's structure and ground state.", "Tb is calculated as trivalent, with its 4f electrons held in the core, so their moment and levels are left out. Its PAW file is pslibrary's, regenerated with an added f projector that was set by agreement with VASP.", "The ground state leaves out spin–orbit coupling, which may narrow or close its gap.", "Without a U, the gap in r²SCAN+rVV10 of a compound with moments on an open d shell can be several times too narrow.", "r²SCAN+rVV10 can choose the wrong magnetic order, or give one to a crystal that really has none."], "caution": "Some of these results are doubtful; see the notes after them.", "structure": {"cell": {"a": 15.364, "c": 10.686}, "sites": [["Tb", "3a", 0, 0, 0], ["Tb", "18f", 0.0435, 0.1569, 0.3632], ["Fe", "3b", 0, 0, 0.5], ["I", "18f", 0.0168, 0.5872, 0.1616], ["I", "18f", 0.0509, 0.1815, 0.838]], "relaxed_in": "r²SCAN+rVV10", "starting_structure": "a calculated one from the Materials Project"}, "values": {"formation_energy_with_its_atom_put_in_its_element_eV": 3.34, "the_same_with_no_atom_moved_eV": 3.46, "element_as": "solid I₂ (space group Cmce)", "change_of_net_moment_without_4f_moments_muB": -1.0}, "ground_state": {"method": "r²SCAN+rVV10", "program": "our DFT code", "energy_above_hull_meV_per_atom": 0, "magnetic_order_without_4f_moments": "ferrimagnetic", "kind_of_order_is_decided_in_this_method": false}, "notes_on_the_results": {"notes": ["Those differ slightly, which adds to the error of any difference between the runs, and can by itself fail a check.", "Of the sites that DFT relaxed, the cheapest is I1.", "Relaxing moves the nearest atoms: 3 Tb by 0.10 Å outwards on average.", "The crystal's gap in r²SCAN+rVV10 is 0.14 eV, and the vacancy leaves no level deep in it, and no free electrons or holes. Its filled levels lie in the valence band or near it, so any electrons that it frees lie that low, which doesn't rule out a deep donor.", "A learned potential (PET-OMat) gave DFT its first guesses, and found no other low minimum by pushing the atoms around this vacancy. Also relaxed: another I1, 0.01 eV higher (its largest move is Tb's 0.23 Å); a third I1, 0.02 eV higher (its largest move is Tb's 0.24 Å); I2, 0.13 eV higher (its largest move is Tb's 0.23 Å); another I2, 0.13 eV higher; a third I2, 0.14 eV higher.", "The remaining notes are on the crystal's structure and ground state.", "The magnetic order is undecided, since the lowest states are too close to rank with confidence.", "The gap depends on the order: in r²SCAN+rVV10 and on the same k-points, another state, with opposed spins and no net moment, has a gap that is 0.07 eV wider.", "A distortion to a lower symmetry strains the crystal by up to 0.5% and shifts atoms by up to 0.07 Å, which is averaged out in the structure that is given."]}, "run_times": {"this_property": ["The learned potential PET-OMat, relaxations of a supercell with a vacancy (79 atoms, 6 defect positions): 65 s on 16 vCPUs (AMD EPYC).", "Our DFT code, r²SCAN+rVV10 relaxation in a fixed cell, 6 runs (4 k-points, spin-polarised): from 5.6 min (79 atoms, 6 steps) to 28 min (79 atoms, 11 steps) on 16 vCPUs (AMD EPYC), summing to 61 min.", "Our DFT code, r²SCAN+rVV10 single point, 3 runs (79 atoms, 4 k-points, spin-polarised): 26 to 29 min each on 16 vCPUs (AMD EPYC), summing to 83 min.", "Our DFT code, r²SCAN+rVV10 single point, 2 runs (79 atoms, 18 k-points, spin-polarised): 64 to 76 min each on 32 vCPUs (AMD EPYC).", "Our DFT code, r²SCAN+rVV10 relaxation in a fixed cell (79 atoms, 4 k-points, spin-polarised, 8 steps): 2.1 h on 16 vCPUs (AMD EPYC).", "Our DFT code, r²SCAN+rVV10 single point, 12 runs (spin-polarised): from 49 s (40 atoms, 8 k-points) to 24 min (79 atoms, 18 k-points) on 16 vCPUs, summing to 99 min.", "Together these used 174 vCPU-hours.", "Its runs, timed or not, include those on the perfect crystal, but not any shared ones behind its element's energy."]}}